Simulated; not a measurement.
{"formula": "La2SnS5", "space_group": "Pbam", "property": "surface energy and band edges", "of": {"face": "(1 0 0)", "termination": "S, with S at 0.35 Å and La at 0.90 Å beneath it as cut"}, "method": {"name": "r²SCAN on a slab, with HSE06 for the band edges that are marked so", "program": "dft", "known_error": "In our tests on ten faces, ionisation energies were on average 0.4 eV off in HSE06 and 0.8 in r²SCAN, and up to 1.1 and 1.7 too low (MgO), and seven faces' affinities 0.3 and 0.4 eV off on average, and up to 0.9 and 1.2; the surface energy is untested."}, "notes": ["The cut breaks 17.5 La–S (3.05 to 3.31 Å) bonds per nm², for the two new faces together.", "The slab is bare and stoichiometric. A learned potential (PET-OMat) chose its cut and starting positions, from which r²SCAN relaxed it, with its middle held. A reconstruction may have been missed.", "The values leave out spin–orbit coupling."], "caution": "The crystal's structure or ground state is in some doubt; see the notes after the results.", "values": {"surface_energy_J_per_m2": 0.45, "ionisation_energy_eV": 5.81, "electron_affinity_eV": 5.6, "ionisation_energy_hse06_eV": 6.08, "electron_affinity_hse06_eV": 5.49, "gap_at_face_eV": 0.2, "tensile_surface_stress_averaged_over_directions_N_per_m": 0.6, "outer_atoms_move_out_from_slab_middle_A": {"S": -0.08}}, "structure": {"cell": {"a": 7.978, "b": 11.352, "c": 4.024}, "sites": [["La", "4g", 0.0742, 0.3312, 0], ["Sn", "2b", 0, 0, 0.5], ["S", "2d", 0, 0.5, 0.5], ["S", "4g", 0.1867, 0.0697, 0], ["S", "4h", 0.1431, 0.7987, 0.5]], "relaxed_in": "r²SCAN", "starting_structure": "a calculated one from the Materials Project", "slab": {"atoms": 48, "thickness_A": 23.9, "surface_cell": {"a": 4.02, "b": 11.35, "gamma": 90.0}}}, "ground_state": {"method": "r²SCAN", "program": "dft", "energy_above_hull_meV_per_atom": 0, "magnetic_order": "none"}, "notes_on_the_results": {"notes": ["The remaining notes are on the crystal's structure and ground state.", "In r²SCAN, a gap as narrow as this crystal's is often half the real one, or less."]}, "run_times": {"this_property": ["The learned potential PET-OMat, first guess at the structure, which DFT may not use (16 atoms): 8 s on 4 vCPUs (AMD EPYC).", "The learned potential PET-OMat, screening and relaxations of candidate slabs, 3 runs (at most 128 atoms): from 33 s (1 face) to 8.7 min (14 faces) on 16 vCPUs (AMD EPYC), summing to 10 min.", "r²SCAN relaxation in a fixed cell, 8 runs (cell with vacuum): from 22 s (32 atoms, 9 k-points, 7 steps) to 3.2 min (112 atoms, 4 k-points, 8 steps) on 16 vCPUs, summing to 8.5 min.", "r²SCAN single point, 9 runs: from 14 s (32 atoms, 48 k-points) to 96 s (112 atoms, 9 k-points, cell with vacuum) on 16 vCPUs (AMD EPYC), summing to 6.1 min.", "r²SCAN single point, 7 runs: from 21 s (16 atoms, 105 k-points) to 52 s (32 atoms, 8 k-points, cell with vacuum) on 4 vCPUs (AMD EPYC), summing to 3.8 min.", "r²SCAN single point with band energies, 4 runs (cell with vacuum): from 50 s (32 atoms, 28 k-points, bands at 26 k-points) to 3.5 min (112 atoms, 9 k-points, bands at 14 k-points) on 16 vCPUs (AMD EPYC), summing to 7.1 min.", "r²SCAN single point with band energies, 2 runs (16 atoms, bands at 1 k-point): 17 s (48 k-points) and 20 s (72 k-points) on 4 vCPUs (AMD EPYC).", "HSE06 single point with band energies, 2 runs (16 atoms, 48 k-points): 30 s (bands at 1 k-point) and 40 s (bands at 4 k-points) on 32 vCPUs (AMD EPYC).", "HSE06 single point, 3 runs (cell with vacuum): from 4.3 min (16 atoms, 12 k-points) to 21 min (32 atoms, 8 k-points) on 16 vCPUs (AMD EPYC), summing to 39 min.", "HSE06 single point, out of memory (80 atoms, 4 k-points, cell with vacuum): 57 s on 16 vCPUs (AMD EPYC).", "Together these used 20 vCPU-hours.", "These runs were for 4 cuts of its faces together."]}}